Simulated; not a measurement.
{"formula": "K3Na2TlF6", "space_group": "C2/m", "property": "band gap", "method": {"name": "HSE06, without phonons or spin–orbit coupling, but for the values that name the coupling", "program": "dft", "known_error": "In our tests on ten halides of Tl or Pb, HSE06 without spin–orbit coupling missed the measured gap by 0.3 eV on average, either way."}, "notes": ["The change that spin–orbit coupling makes to the gap is from HSE06 made self-consistent with it.", "In our tests on five halides of Tl or Pb, HSE06's gap with the coupling was 0.4 to 1.0 eV narrower than the measured one.", "Coordinates of k are in the reciprocal axes of the conventional cell."], "values": {"band_gap_eV": 4.91, "gap_type": "direct", "valence_top_at": "zone-boundary point k = (0.5, 0.5, −0.5)", "conduction_bottom_at": "zone-boundary point k = (0.5, 0.5, −0.5)", "least_direct_gap_eV": 4.91, "band_gap_with_spin_orbit_eV": 4.66, "least_direct_gap_with_spin_orbit_eV": 4.66}, "structure": {"cell": {"a": 15.795, "b": 3.638, "c": 7.358, "beta": 103.22}, "sites": [["K", "2a", 0, 0, 0], ["K", "4i", 0.3358, 0, 0.6712], ["Na", "4i", 0.3275, 0, 0.1541], ["Tl", "2c", 0, 0, 0.5], ["F", "4i", 0.1728, 0, 0.6099], ["F", "4i", 0.1749, 0, 0.0699], ["F", "4i", 0.4839, 0, 0.2274]], "relaxed_in": "r²SCAN", "starting_structure": "a calculated one from the Alexandria database"}, "ground_state": {"method": "r²SCAN", "program": "dft", "energy_above_hull_meV_per_atom": 61, "band_gap_eV": 4.27, "band_gap_with_spin_orbit_eV": 3.99, "magnetic_order": "none"}, "run_times": {"this_property": ["HSE06 single point with band energies, 2 runs (12 atoms): 12 s (25 k-points, bands at 1 k-point) and 17 s (30 k-points, bands at 4 k-points) on 16 vCPUs (Intel Xeon).", "HSE06+SOC single point with band energies (12 atoms, 25 k-points, bands at 1 k-point): 72 s on 16 vCPUs (Intel Xeon).", "Together these used 27 vCPU-minutes."]}}